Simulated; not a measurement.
{"formula": "CsBaNbSe4", "space_group": "P2_1/m", "property": "orbital make-up of the electronic states", "method": {"name": "r²SCAN+rVV10, with Löwdin's projections of the states", "program": "our DFT code", "known_error": "In our tests on 61 crystals, our DFT code and VASP agreed within 0.05 eV on a centre and 1 point on a share nine times in ten, but another choice of orbitals often changes a share by 10 to 60% of itself, and typically moves a centre by 0.1 eV, or by 0.3 for an early metal's d and 0.7 for a metal's p."}, "notes": ["Our DFT code projects the states on free atoms' orbitals, made orthogonal by Löwdin's method, and our own script averages over energy, so counts and shares are approximate.", "A shell's centre is the mean energy of the middle 80% of its filled states, over all its element's atoms, and its marks are the means around their 10% and 90% points. Its count includes its share of the bonds, so a formally empty shell has one too.", "Energies are from the valence-band top, and states are counted down to −17 eV. A shell may have gaps between its marks, so its centre is a mean and needn't be a level. Weight in a distant band can pull a mark far out, and the centre too.", "The shares of the highest filled and the lowest empty state are means over any states that are degenerate with them. Those within 0.3 eV can differ, since a flatter band nearby can outweigh that state.", "The rest of the states lies in shells that aren't named, such as most elements' outer s, or in no orbital, as between the atoms. Most metals' empty p shells aren't projected on, so their neighbours' counts and shares take in part of that weight.", "The empty d shell of Ba is projected on for the shares, and not for the counts.", "The empty d shell of Cs isn't projected on, so the other atoms' shares take in part of that weight.", "The d shell of Ba is wide enough to take in part of the neighbours' states, so its weight in the filled states can be too high.", "These states are calculated without spin–orbit coupling, which would split Ba 5p, Cs 5p and Se 4p.", "The remaining notes are on the crystal's structure and ground state.", "The gap in r²SCAN+rVV10 is typically 20 to 30% too narrow, by our tests."], "values": {"filled_shells": {"Cs 5p": {"electrons_per_atom": 6.0, "centre_eV": -7.67, "lower_mark_eV": -7.7, "upper_mark_eV": -7.6}, "Ba 5p": {"electrons_per_atom": 6.0, "centre_eV": -12.47, "lower_mark_eV": -12.9, "upper_mark_eV": -11.5}, "Nb 4d": {"electrons_per_atom": 4.0, "centre_eV": null, "lower_mark_eV": null, "upper_mark_eV": -1.6}, "Se 4p": {"electrons_per_atom": 4.8, "centre_eV": -1.65, "lower_mark_eV": -2.8, "upper_mark_eV": -0.5}}, "shares_within_0.3_eV_of_the_valence_band_top_percent": {"Se 4p": 93, "Ba 5d": 3, "Nb 4d": 2, "the rest": 2}, "shares_within_0.3_eV_of_the_conduction_band_bottom_percent": {"Nb 4d": 60, "Se 4p": 25, "Ba 5d": 7, "the rest": 7}, "shares_of_the_highest_filled_state_percent": {"Se 4p": 95, "Ba 5d": 2, "Nb 4d": 2, "the rest": 2}, "shares_of_the_lowest_empty_state_percent": {"Nb 4d": 65, "Se 4p": 21, "Ba 5d": 6, "the rest": 8}}, "structure": {"cell": {"a": 7.038, "b": 7.274, "c": 10.139, "beta": 110.01}, "sites": [["Cs", "2e", 0.179, 0.25, 0.4148], ["Ba", "2e", 0.2822, 0.25, 0.968], ["Nb", "2e", 0.6794, 0.25, 0.7971], ["Se", "2e", 0.8618, 0.25, 0.0463], ["Se", "2e", 0.9034, 0.25, 0.6657], ["Se", "4f", 0.4596, 0.5109, 0.7454]], "relaxed_in": "r²SCAN+rVV10", "starting_structure": "a calculated one from the Alexandria database"}, "ground_state": {"method": "r²SCAN+rVV10", "program": "our DFT code", "energy_above_hull_meV_per_atom": 0, "magnetic_order": "none"}, "notes_on_the_results": {"notes": ["Part of Nb 4d lies far down, among the s bands, which pull its lower mark down to −7.1 eV, and can pull its centre too, which comes out at −2.30 eV, so neither is given as a value.", "The highest energy at which Cs 5p holds most of the states is −7.56 eV, and the next band begins 4.40 eV above that. The highest energy at which Ba 5p holds most of the states is −12.36 eV, and the next band begins 0.05 eV above that."]}, "run_times": {"this_property": ["Our DFT code, r²SCAN+rVV10 single point with density of states, 2 runs (14 atoms, 48 k-points, 432-point k-mesh for the density of states): 70 to 90 s each on 16 vCPUs (Intel Xeon).", "Of these, the runs added for the analysis of the shells (methods run: r²SCAN+rVV10) used 19 vCPU-minutes.", "Of these, the runs added for the analysis of the band edges (methods run: r²SCAN+rVV10) used 24 vCPU-minutes.", "A calculation may also rest on runs that weren't added for it."]}}